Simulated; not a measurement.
{"formula": "Sr2AcUS6", "space_group": "P2_1/c", "property": "electric field gradients and quadrupole couplings", "method": {"name": "r²SCAN+rVV10", "program": "dft", "known_error": "In our tests on 74 crystals, none a known magnet or with a U, 83 quadrupole couplings lay typically 10% from the measured ones, but small ones can be far off, and in four salts with nearly degenerate d orbitals Fe's Mössbauer splittings were mostly 1.6 to 3 times too large."}, "notes": ["The gradients are for atoms at rest. Vzz is the tensor's principal value of largest size. A coupling is the size of eQVzz/h, for the isotope's tabulated quadrupole moment Q (Stone, IAEA, INDC(NDS)-0833, 2021). A site's number counts its element's sites in the structure's order.", "Spin–orbit coupling is left out, which can move the gradients at and beside U. In our tests it moved some heavy elements' by next to nothing, and Bi's in Bi₂Se₃ by over half.", "We haven't compared a gradient at Ac with measurement, so the known error doesn't cover it.", "The gradients are those of the magnetic state, whose order, uneven filling of the orbitals or slight distortion can give a site a gradient or an asymmetry that the structure's symmetry forbids. Where it makes a site's atoms differ, the largest is given. An NQR line leaves out the hyperfine field of that order, which would split it.", "The remaining notes are on the crystal's structure and ground state.", "A partly filled 5f shell has several states in r²SCAN, and a calculation can end in one that is up to 0.1 eV per atom above the lowest, with another gap and another ranking of the magnetic orders.", "The ground state's moments on uranium are the spins alone, without the orbital moments that spin–orbit coupling brings. The real moments on uranium, and their order, may be quite different, or they may vanish.", "r²SCAN puts the filled 5f levels of uranium too high and the empty ones too low, so the real gap may be much wider than r²SCAN's.", "With spin–orbit coupling a gap in r²SCAN+rVV10 is usually too narrow, so it needn't be nearer the real one than the gap without.", "r²SCAN+rVV10 can choose the wrong magnetic order, or give one to a crystal that really has none."], "caution": "Some of these results are doubtful; see the notes after them.", "structure": {"cell": {"a": 7.041, "b": 7.617, "c": 12.447, "beta": 123.85}, "sites": [["Sr", "4e", 0.2801, 0.0831, 0.7502], ["Ac", "2a", 0, 0, 0], ["U", "2d", 0.5, 0, 0.5], ["S", "4e", 0.132, 0.0545, 0.2674], ["S", "4e", 0.2678, 0.6773, 0.067], ["S", "4e", 0.4082, 0.2067, 0.0752]], "relaxed_in": "r²SCAN+rVV10", "starting_structure": "a calculated one from the Alexandria database"}, "values": {"sites": {"Sr": {"Vzz_1e21_V_per_m2": -4.64, "asymmetry": 0.82, "isotope": "87Sr", "quadrupole_coupling_size_MHz": 34.2, "highest_NQR_line_MHz": 5.38}, "Ac": {"Vzz_1e21_V_per_m2": -6.23, "asymmetry": 0.37}, "U": {"Vzz_1e21_V_per_m2": null}, "S1": {"Vzz_1e21_V_per_m2": -1.07, "asymmetry": 0.76, "Vzz_axis": "at 85° to its shortest bond (to U)", "isotope": "33S", "quadrupole_coupling_size_MHz": 1.79, "highest_NQR_line_MHz": 0.978}, "S2": {"Vzz_1e21_V_per_m2": 1.63, "asymmetry": 0.29, "Vzz_axis": "at 88° to its shortest bond (to U)", "isotope": "33S", "quadrupole_coupling_size_MHz": 2.73, "highest_NQR_line_MHz": 1.39}, "S3": {"Vzz_1e21_V_per_m2": -2.2, "asymmetry": 0.52, "Vzz_axis": "at 81° to its shortest bond (to U)", "isotope": "33S", "quadrupole_coupling_size_MHz": 3.69, "highest_NQR_line_MHz": 1.93}}}, "ground_state": {"method": "r²SCAN+rVV10", "program": "dft", "energy_above_hull_meV_per_atom": 59, "magnetic_order": "antiferromagnetic"}, "notes_on_the_results": {"notes": ["In 10²¹ V/m², Vzz comes out as −6.97 (asymmetry 0.42) at U. That isn't given as a value, since the f shell may be partly filled, and this calculation can't be relied on for which of its orbitals are filled.", "By Löwdin's projections, S1's p orbital along the axis of Vzz holds 1.58 electrons, and the two across it 1.53 each on average; S2's p orbital along the axis of Vzz holds 1.56 electrons, and the two across it 1.53 each on average; S3's p orbital along the axis of Vzz holds 1.59 electrons, and the two across it 1.53 each on average. These counts move charge from anions to cations, so they compare only between sites with like neighbours, and to about 0.03 electron. In our tests an imbalance of under 0.2 electron followed the gradient poorly.", "Where the asymmetry is near 1, Vzz's sign and axis say little.", "The remaining notes are on the crystal's structure and ground state.", "The spins lie 7.0 Å or more apart and hardly couple, so they would be paramagnetic at all but the lowest temperatures.", "The ground state's band edges weren't searched for again with spin–orbit coupling, so its gap with that may be too wide."]}, "run_times": {"this_property": ["r²SCAN+rVV10 single point with electric field gradients (40 atoms, 36 k-points, spin-polarised): 1.7 min on 16 vCPUs (Intel Xeon).", "r²SCAN+rVV10 single point (40 atoms, 36 k-points, spin-polarised): 2.7 min on 16 vCPUs (Intel Xeon).", "Together these used 70 vCPU-minutes."]}}